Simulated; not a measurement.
{"formula": "Rb2Sb3", "space_group": "Fmmm", "property": "Mössbauer parameters", "of": {"nucleus": "121Sb"}, "method": {"name": "r²SCAN+rVV10", "program": "dft", "known_error": "In our tests its isomer shifts missed 16 measured ones by 0.5 mm/s on average, and its quadrupole couplings missed 83 measured ones of various elements, three of them Sb's, by 10% in the median."}, "notes": ["The parameters are for atoms at rest. Velocities are for the γ ray of 37.13 keV. The coupling is eQVzz, for the ground level's tabulated quadrupole moment Q of −543 mb (Stone, IAEA, INDC(NDS)-0833, 2021). A site's number counts its element's sites in the structure's order.", "The isomer shift is against InSb, from the density at the nucleus by a straight line that is fitted to the measured shifts of 16 sites. In our tests that line put InSb itself at +0.47 mm/s, and not at zero. How well it ranks similar crystals hasn't been tested.", "Spin–orbit coupling is left out, which can move the gradients at and beside Sb. In our tests it moved some heavy elements' by next to nothing, and Bi's in Bi₂Se₃ by over half."], "caution": "The crystal's structure or ground state is in some doubt; see the notes after the results.", "structure": {"cell": {"a": 9.246, "b": 11.065, "c": 16.239}, "sites": [["Rb", "8f", 0.25, 0.25, 0.25], ["Rb", "8h", 0, 0.2403, 0], ["Sb", "8i", 0, 0, 0.1706], ["Sb", "16n", 0.2373, 0, 0.4142]], "relaxed_in": "r²SCAN+rVV10", "starting_structure": "a calculated one, made by putting other elements into a structure from the Materials Project or the Crystallography Open Database and relaxing it with the learned potential PET-OMat"}, "values": {"sites": {"Sb1": {"isomer_shift_mm_per_s": -1.02, "quadrupole_coupling_mm_per_s": 12.69, "Vzz_1e21_V_per_m2": -29.0, "asymmetry": 0.51, "Vzz_axis": "along b"}, "Sb2": {"isomer_shift_mm_per_s": -1.18, "quadrupole_coupling_mm_per_s": 12.78, "Vzz_1e21_V_per_m2": -29.1, "asymmetry": 0.47, "Vzz_axis": "along b"}}, "mean_isomer_shift_mm_per_s": -1.13}, "ground_state": {"method": "r²SCAN+rVV10", "program": "dft", "energy_above_hull_meV_per_atom": 13, "magnetic_order": "none"}, "notes_on_the_results": {"notes": ["By Löwdin's projections, Sb1's valence shell holds 1.74 s and 3.69 p electrons, of which the p orbital along the axis of Vzz holds 1.54 electrons, and the two across it 1.08 each on average; Sb2's valence shell holds 1.74 s and 3.65 p electrons, of which the p orbital along the axis of Vzz holds 1.53 electrons, and the two across it 1.06 each on average. These counts move charge from anions to cations, so they compare only between sites with like neighbours, and to about 0.03 electron. In our tests such counts followed large changes of a gradient, but not always those of about 10%. In a few test crystals an s electron was worth about −19 mm/s of shift, and a p electron +1.", "The remaining notes are on the crystal's structure and ground state.", "In r²SCAN+rVV10, a gap as narrow as this crystal's is often half the real one, or less."]}, "run_times": {"this_property": ["r²SCAN+rVV10 single point with electric field gradients (10 atoms, 96 k-points): 39 s on 4 vCPUs (Intel Xeon).", "r²SCAN+rVV10 single point (10 atoms, 96 k-points): 46 s on 4 vCPUs (Intel Xeon).", "Together these used 5.7 vCPU-minutes."]}}